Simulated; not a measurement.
{"formula": "V6Ga2N", "space_group": "I4/mmm", "property": "plasma frequency and Fermi velocity", "method": {"name": "r²SCAN", "program": "The DFT code and BoltzTraP2 26.3.1", "known_error": "In our tests on 28 metals, its plasma frequencies missed the measured ones by 13% in the median and were mostly too high, most of all in the magnets Fe and FeSn, at 1.7 and 2.6 times the measured."}, "notes": ["BoltzTraP2 interpolated the bands from 231 irreducible k-points. The sums over the Fermi surface are at 300 K, without spin–orbit coupling. The plasma frequency is Drude's, unscreened. All electrons are taken to have one mean free path λ, which isn't calculated. Correlations that make electrons heavier are left out.", "These are the figures of the magnetic order that is given, and can change much with that order.", "The remaining notes are on the crystal's structure and ground state.", "r²SCAN can give a metal moments that are too large, or that the real one lacks, and can choose the wrong order."], "structure": {"cell": {"a": 5.797, "c": 6.813}, "sites": [["V", "4e", 0, 0, 0.2848], ["V", "8h", 0.2485, 0.2485, 0], ["Ga", "4d", 0, 0.5, 0.25], ["N", "2a", 0, 0, 0]], "relaxed_in": "r²SCAN", "starting_structure": "a calculated one, made by putting other elements into a structure from the Materials Project or the Crystallography Open Database and relaxing it with the learned potential PET-OMat"}, "values": {"plasma_frequency_eV": 2.19, "rms_fermi_velocity_1e5_m_per_s": 2.02, "resistivity_times_mean_free_path_1e-16_ohm_m2": 21.8, "lowest_plasma_frequency_eV": 1.97, "highest_plasma_frequency_eV": 2.3, "resistivity_times_mean_free_path_along_best_axis_1e-16_ohm_m2": 20.0, "resistivity_times_mean_free_path_along_worst_axis_1e-16_ohm_m2": 26.6}, "ground_state": {"method": "r²SCAN", "program": "dft", "energy_above_hull_meV_per_atom": 12, "magnetic_order": "antiferromagnetic"}, "notes_on_the_results": {"notes": ["The plasma frequency is 2.30 eV in the ab plane and 1.97 along c, with a root mean square of 2.19. On their own k-mesh, these sums have 0.57 states per eV and atom at the Fermi level.", "The resistivity times λ is 20.0 × 10⁻¹⁶ Ω m² in the ab plane and 26.6 along c, with a harmonic mean of 21.8."]}, "run_times": {"this_property": ["r²SCAN single point with band energies, 5 runs (18 atoms, 360 k-points, spin-polarised): from 26 s (bands at 45 k-points) to 69 s (bands at 320 k-points) on 16 vCPUs (AMD EPYC), summing to 4.1 min.", "BoltzTraP2, band interpolation and Boltzmann transport, 3 runs (18 atoms, 20 bands): from 4 s (45 irreducible k-points) to 5 s (231 irreducible k-points) on 4 vCPUs (AMD EPYC), summing to 14 s.", "Together these used 66 vCPU-minutes."]}}